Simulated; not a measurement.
{"formula": "Na2In2GeSe6", "space_group": "Cc", "property": "the band gap in LAK, TASK, mTASK or HLE17, semilocal stand-ins for a hybrid", "method": {"name": "a meta-GGA made for gaps, starting from the crystal as relaxed in r²SCAN+rVV10", "program": "VASP 6.6.1", "settings": {"functional": "HLE17"}, "run_in": "HLE17", "in_general": "Each meta-GGA is self-consistent on the ground state's structure and magnetic order, without spin–orbit coupling. Against measured gaps, our mean signed errors for s–p semiconductors and for insulators over 4.5 eV were: TASK +0.1 and −0.5 eV, mTASK +0.4 and +0.5, LAK −0.2 and −2.4, HLE17 −0.3 and −1.7, and r²SCAN −0.6 and −2.5. All were low for oxides with empty d shells, and TASK averaged −0.7 in oxides and fluorides. VASP gives the levels, and our own scripts find the band edges. Any check in GPAW calls Libxc through a wrapper of our own for LAK and HLE17, and makes some of its PAW files afresh.", "caveats": ["HLE17's authors scaled its exchange and correlation empirically, partly to match semiconductors' measured band gaps, and this crystal may have been among those used."]}, "structure": {"cell": {"a": 12.725, "b": 8.096, "c": 12.822, "beta": 108.9}, "sites": [["Na", "4a", 0, 0.0763, 0], ["Na", "4a", 0.2184, 0.3052, 0.67], ["In", "4a", 0.0364, 0.4209, 0.3135], ["In", "4a", 0.3513, 0.0644, 0.0087], ["Ge", "4a", 0.2903, 0.226, 0.2551], ["Se", "4a", 0.0185, 0.2758, 0.4854], ["Se", "4a", 0.2103, 0.0038, 0.8112], ["Se", "4a", 0.213, 0.2578, 0.0636], ["Se", "4a", 0.25, 0.4603, 0.3461], ["Se", "4a", 0.4143, 0.2005, 0.6268], ["Se", "4a", 0.4847, 0.235, 0.2999]], "relaxed_in": "r²SCAN+rVV10", "starting_structure": "a measured one from the Crystallography Open Database"}, "values": {"band_gap_in_HLE17_in_eV": 1.85, "excess_of_the_least_direct_gap_over_the_band_gap_in_HLE17_in_eV": 0.01}, "notes_on_the_results": {"notes": ["Band gap in HLE17, by VASP, on the structure that r²SCAN+rVV10 gave: 1.85 eV, indirect, from a point near k = (0, 0.25, 0) to Γ. At their nearest, the two edges' k-points lie 0.19 Å⁻¹ apart. The least direct gap is 1.86 eV, at Γ. Here k is in the reciprocal axes of the conventional cell.", "Band gap in r²SCAN+rVV10 itself, by our DFT code in the ground state: 1.82 eV, indirect, from a point near k = (0, 0.17, 0) to Γ."]}, "run_times": {"this_calculation": ["VASP, HLE17 ground state and band-edge search (22 atoms, 18 k-points): 24 min on 16 vCPUs (AMD EPYC)."]}}